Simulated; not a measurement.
{"formula": "MoCo5Ga4", "space_group": "P4/mmm", "property": "plasma frequency and Fermi velocity", "method": {"name": "r²SCAN", "program": "The DFT code and BoltzTraP2 26.3.1", "known_error": "In our tests on 28 metals, its plasma frequencies missed the measured ones by 13% in the median and were mostly too high, most of all in the magnets Fe and FeSn, at 1.7 and 2.6 times the measured."}, "notes": ["BoltzTraP2 interpolated the bands from 218 irreducible k-points. The sums over the Fermi surface are at 300 K, without spin–orbit coupling. The plasma frequency is Drude's, unscreened. All electrons are taken to have one mean free path λ, which isn't calculated. Correlations that make electrons heavier are left out.", "These are the figures of the magnetic order that is given, and can change much with that order.", "The remaining notes are on the crystal's structure and ground state.", "r²SCAN puts the magnetic metals Cr, Fe and Co too low in energy beside many of their compounds, so one that has been made can seem unstable, most of all where that element is among its competing phases.", "r²SCAN can give a metal moments that are too large, or that the real one lacks, and can choose the wrong order."], "values": {"plasma_frequency_eV": 3.72, "rms_fermi_velocity_1e5_m_per_s": 4.87, "resistivity_times_mean_free_path_1e-16_ohm_m2": 18.8, "lowest_plasma_frequency_eV": 2.46, "highest_plasma_frequency_eV": 4.21, "resistivity_times_mean_free_path_along_best_axis_1e-16_ohm_m2": 14.6, "resistivity_times_mean_free_path_along_worst_axis_1e-16_ohm_m2": 42.9, "spin_polarisation_of_current_percent": 0}, "structure": {"cell": {"a": 2.806, "c": 15.274}, "sites": [["Mo", "1a", 0, 0, 0], ["Co", "1d", 0.5, 0.5, 0.5], ["Co", "2h", 0.5, 0.5, 0.1112], ["Co", "2h", 0.5, 0.5, 0.3077], ["Ga", "2g", 0, 0, 0.2104], ["Ga", "2g", 0, 0, 0.4036]], "relaxed_in": "r²SCAN", "starting_structure": "a calculated one from the Alexandria database"}, "ground_state": {"method": "r²SCAN", "program": "dft", "energy_above_hull_meV_per_atom": 30, "magnetic_order": "ferrimagnetic"}, "notes_on_the_results": {"notes": ["The plasma frequency is 4.21 eV in the ab plane and 2.46 along c, with a root mean square of 3.72.", "The resistivity times λ is 14.6 × 10⁻¹⁶ Ω m² in the ab plane and 42.9 along c, with a harmonic mean of 18.8.", "The mean plasma frequency is 2.63 eV for the majority spin and 2.63 eV for the minority spin, which add in squares. In these sums the two spins have 0.14 and 0.13 states per eV and atom, with root-mean-square velocities of 4.79 and 4.95 × 10⁵ m/s. With one relaxation time, the current's spin polarisation is 0%."]}, "run_times": {"this_property": ["r²SCAN single point with band energies, 5 runs (20 atoms, 392 k-points, spin-polarised): from 34 s (bands at 40 k-points) to 1.9 min (bands at 320 k-points) on 16 vCPUs (AMD EPYC), summing to 5.8 min.", "BoltzTraP2, band interpolation and Boltzmann transport, 3 runs (20 atoms, 26 bands): from 6 s (119 irreducible k-points) to 7 s (218 irreducible k-points) on 4 vCPUs (AMD EPYC), summing to 20 s.", "Together these used 94 vCPU-minutes."]}}